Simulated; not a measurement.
{"formula": "La2NiCoO6", "space_group": "P2_1/c", "property": "magnetic ground state among collinear orders", "method": {"name": "r²SCAN+U (U = 2.4 eV on Ni and 2.3 eV on Co)", "program": "dft", "known_error": "On oxides and halides with a U in our tests, it told rightly whether a magnet has a net moment or is an antiferromagnet in 158 of 184, missed measured ordered moments by 0.3 μB on average, and gave an order to 10 of 11 that really have none. Its competing phases and elements may have used one too. Put on one zero, their energies agreed within 0.13 meV per atom in nine of ten, but about one magnetic run in fifty ended in another state."}, "notes": ["The moments are spins alone, and a site's is that within a sphere whose radius is about 0.4 of its atom's shortest bond.", "In our tests on oxides, the gap in r²SCAN with a U missed measured ones by 0.5 eV on average, and was about as often too wide as too narrow."], "caution": "Some of these results are doubtful; see the notes after them.", "structure": {"cell": {"a": 5.493, "b": 5.43, "c": 9.44, "beta": 125.4}, "sites": [["La", "4e", 0.254, 0.0171, 0.7501], ["Ni", "2a", 0, 0, 0], ["Co", "2d", 0.5, 0, 0.5], ["O", "4e", 0.1931, 0.0059, 0.2571], ["O", "4e", 0.2731, 0.7242, 0.0348], ["O", "4e", 0.3124, 0.235, 0.0339]], "relaxed_in": "r²SCAN+U (U = 2.4 eV on Ni and 2.3 eV on Co)", "starting_structure": "a calculated one from the Alexandria database"}, "values": {"magnetic_order": "ferromagnetic", "kind_of_order_is_decided_in_this_method": true, "net_moment_μB_per_formula_unit": 3.0, "magnetisation_T": 0.3, "site_moments_μB": {"Ni": 1.54, "Co": 1.44}, "list_of_orders": [{"order": "parallel spins", "energy_meV_per_magnetic_atom": 0}, {"order": "spins opposed in 1/6 of the Co–Ni pairs at 3.86 Å, none of the Ni–Ni pairs at 5.43 Å and half at 5.45 Å", "energy_meV_per_magnetic_atom": 23}, {"order": "spins opposed in 1/3 of the Co–Ni pairs at 3.86 Å, none of the Ni–Ni pairs at 5.43 Å and half at 5.45 Å", "energy_meV_per_magnetic_atom": 46}, {"order": "Co opposed to Ni (spins opposed in all of the Co–Ni pairs at 3.86 Å, none of the Ni–Ni pairs at 5.43 Å and none at 5.45 Å) (0.6 μB on Co)", "energy_meV_per_magnetic_atom": 127}]}, "ground_state": {"method": "r²SCAN+U", "program": "dft", "energy_above_hull_meV_per_atom": 0}, "notes_on_the_results": {"notes": ["By their coarse meshes of k-points, the list's energies can be several meV off.", "The pairs that O bridges at over 140° are Co–O–Ni at 3.86 Å (159 to 162°).", "This is the lowest state found from 25 collinear starts. The list's distances and energies, per Ni or Co atom, are from rougher runs with fewer k-points, on the structure relaxed from parallel spins. With the two compared states relaxed and with the full k-points, the best other state of short period (spins opposed in 1/3 of the Co–Ni pairs at 3.86 Å, none of Ni–Ni at 5.43 Å and all at 5.45 Å) lies 48 meV per Ni or Co atom higher. An order that turns over less often, as with two layers up and two down, lies closer to parallel spins, at +22 meV per Ni or Co atom with the full k-points, but isn't counted as the best other state. The list leaves out further states, from +47 up.", "The electrons with a U may settle in several states, and this is the lowest that a search found in this cell. A run that starts from free atoms' orbitals, with high parallel spins, ends instead in a metal with moments of 2.6 μB. That lies 65 meV per atom above the lowest state that a search of the orbitals finds, with both on a starting guess that a learned potential had relaxed and DFT hadn't."]}}